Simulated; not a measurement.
{"formula": "PtS2", "space_group": "P-3m1", "property": "point defect", "of": {"defect": "N on S's site"}, "method": {"name": "r²SCAN+rVV10 supercell at one k-point, searched from several starting structures in PBEsol, corrected for its size, and set against HSE06's band edges", "program": "VASP 6.6.1, with our DFT code for the band edges and the permittivity, and pydefect 0.10.1 for the correction", "known_error": "Twenty-four acceptors' levels were 0.26 eV from measured ones on average, and mostly too deep; formation energies were 0.5 eV off for Schottky and Frenkel pairs, nearly all in halides, and a like calculation of neutral oxygen vacancies was 0.8 eV off."}, "notes": ["Charges from +1 to −1 were calculated, in a supercell of 54 atoms whose images lie 10.7 Å apart. There, at one mean-value k-point, away from Γ, VASP relaxed eight defect structures with PBEsol, and then, with r²SCAN+rVV10, the best at each charge that the defect held. A relaxation stops, often at its first step in the second functional, once it is predicted to gain under 4 meV more in the first or 8 meV in the second, and that gain is counted. One that runs out of steps may have up to 50 meV left. The size correction (after Kumagai and Oba) uses a static permittivity of 9.8 to 19.3 by axis.", "N₂ is taken as no richer than at 1000 K and 1 bar, and all else is at 0 K."], "caution": "Some of these results are doubtful; see the notes after them.", "structure": {"cell": {"a": 3.552, "c": 5.128}, "sites": [["Pt", "1a", 0, 0, 0], ["S", "2d", "1/3", "2/3", 0.2391]], "relaxed_in": "r²SCAN+rVV10", "starting_structure": "a calculated one from the Open Quantum Materials Database"}, "values": {"host_band_gap_eV": 1.22, "stable_charges": [0, -1], "transition_levels": [{"charges": "0/-1", "above_valence_band_eV": 0.81, "below_conduction_band_eV": 0.41}], "formation_energy_with_fermi_level_at_valence_band_top_eV": {"+1": 4.44, "0": 3.75, "-1": 4.57}, "formation_energy_with_fermi_level_in_mid_gap_eV": 3.75, "growth_for_these_energies": {"favours_the_defect": "most", "chemical_potentials_from_elements_at_0_K_eV": {"N": -1.03, "S": -0.29}, "in_equilibrium_with": ["N₂ gas at 1000 K and 1 bar", "solid PtS from the Materials Project"]}, "unpaired_electrons": {"0": 1, "-1": 0}, "capture_of_a_carrier": {"charge_before": -1, "captures": "hole", "zero_phonon_line_eV": 0.81, "relaxation_energy_eV": 0.22, "mean_phonon_energy_meV": 47, "huang_rhys_factor": 4.8, "classical_barrier_to_nonradiative_capture_eV": 0.38, "emission_peak_if_radiative_eV": 0.59, "emission_width_at_300_K_eV": 0.29}}, "ground_state": {"method": "r²SCAN+rVV10", "program": "our DFT code", "energy_above_hull_meV_per_atom": 0, "magnetic_order": "none"}, "notes_on_the_results": {"notes": ["Aligned by the mean electrostatic potential, HSE06's valence-band top lies 0.21 eV below r²SCAN+rVV10's, and its conduction-band bottom 0.24 eV above r²SCAN+rVV10's, whose gap is 0.77 eV with the supercell's settings. These values leave out spin–orbit coupling, which widens the ground state's gap by 0.05 eV. Unless it is said below, a deep level stays put while those edges move, so its depth changes by that edge's shift.", "At a charge of −1, it has 3 Pt at 2.16 Å, where S had 3 Pt at 2.39 Å, and lies 0.3 Å off the site. At a charge of 0, with one unpaired electron and 73% of the atoms' spin on one N, it has 3 Pt at 2.10 Å, where S had 3 Pt at 2.39 Å, and lies 0.5 Å off the site.", "At a charge of −1 the defect can capture a hole from the valence-band top, which frees 0.81 eV. The atoms then move, by 1.2 amu^½ Å in mass-weighted distance, and give 0.22 eV to phonons, so the emission peaks at 0.59 eV. By the forces that set off that motion, the phonons' mean energy is 47 meV, and so the Huang–Rhys factor is 4.8. That makes the band 0.24 eV wide at half its height in the cold, and 0.29 eV at 300 K. The two states' parabolas cross 0.38 eV up, which is the classical barrier to capture without light. Any error in HSE06's gap passes into these energies. Stiff modes rule the phonons' mean energy, so the Huang–Rhys factor is a lower bound. In our tests in GaN, this method's emission peaks were 0.15 to 0.9 eV too low.", "At a charge of +1, where it isn't stable, the last carriers may be the band's own, which only so small a cell holds near the defect. Only the nearest neighbours are listed, so longer bonds may be left out.", "The remaining notes are on the crystal's structure and ground state.", "The crystal's relaxation began in space group C2/m with 3 atoms in the primitive cell, and ended within 0.03 Å of the higher symmetry of space group P-3m1.", "At its size, the gap in r²SCAN+rVV10 is typically 20 to 40% too narrow, by our tests, and can be under half the real one."]}, "run_times": {"this_property": ["Our DFT code, r²SCAN single point, 2 runs (3 atoms): 4 s (240 k-points) and 8 s (864 k-points) on 4 vCPUs.", "Our DFT code, r²SCAN single point with band energies, 3 runs (3 atoms, 450 k-points): from 4 s (bands at 47 k-points) to 7 s (bands at 232 k-points) on 4 vCPUs, summing to 15 s.", "Our DFT code, HSE06 single point with band energies (3 atoms, 288 k-points, bands at 3 k-points): 12 s on 16 vCPUs (AMD EPYC).", "Our DFT code, HSE06 single point (3 atoms, 288 k-points): 9 s on 16 vCPUs (Intel Xeon).", "Our DFT code, r²SCAN single point with band energies (3 atoms, 384 k-points, bands at 4 k-points): 4 s on 4 vCPUs (Intel Xeon).", "Our DFT code, r²SCAN DFPT Γ-point phonons, permittivity and Born charges with their ground state (3 atoms, 450 k-points, 1,323-point k-mesh for the density and further k-points of its own for the field's response): 48 s on 4 vCPUs (Intel Xeon).", "pydefect, finite-size charge corrections, 14 runs: 2 to 3 s each on 4 vCPUs (Intel Xeon), summing to 29 s.", "Its runs, timed or not, include those on the perfect crystal, and any on an element, but not those behind its hull of competing phases."]}}